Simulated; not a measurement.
{"formula": "Sr2NiNbO6", "space_group": "C2/m", "property": "magnetic ground state among collinear orders", "method": {"name": "r²SCAN+U (U = 2.4 eV on Ni)", "program": "dft", "known_error": "On oxides and halides with a U in our tests, it told rightly whether a magnet has a net moment or is an antiferromagnet in 158 of 184, missed measured ordered moments by 0.3 μB on average, and gave an order to 10 of 11 that really have none. Its competing phases and elements may have used any of our builds. Put on one zero, their energies agreed within 0.13 meV per atom in nine of ten, but about one magnetic run in fifty ended in another state."}, "notes": ["The moments are spins alone, and a site's is that within a sphere whose radius is about 0.4 of its atom's shortest bond.", "A label such as O1 counts that element's sites, in the structure's order.", "The polarisation is averaged over about 0.1 eV."], "caution": "Some of these results are doubtful; see the notes after them.", "structure": {"cell": {"a": 9.603, "b": 5.55, "c": 5.568, "beta": 125.43}, "sites": [["Sr", "4i", 0.2503, 0, 0.7509], ["Ni", "2a", 0, 0, 0], ["Nb", "2d", 0, 0.5, 0.5], ["O", "4i", 0.2491, 0, 0.2801], ["O", "8j", 0.0157, 0.2497, 0.7658]], "relaxed_in": "r²SCAN+U (U = 2.4 eV on Ni)", "starting_structure": "a calculated one from the Alexandria database"}, "values": {"magnetic_order": "ferromagnetic", "kind_of_order_is_decided_in_this_method": false, "net_moment_μB_per_formula_unit": 1.0, "magnetisation_T": 0.096, "site_moments_μB": {"Ni": 1.23, "Nb": 0.03, "O1": -0.06, "O2": -0.05}, "spin_polarisation_at_fermi_level_percent": 100, "whole_band_gap_of_the_insulating_spin_eV": 3.11, "list_of_orders": [{"order": "parallel spins", "energy_meV_per_magnetic_atom": 0}, {"order": "spins opposed in half of the Ni–Ni pairs at 5.53 Å, all at 5.57 Å and all at 5.60 Å", "energy_meV_per_magnetic_atom": 1.6}, {"order": "spins opposed in all of the Ni–Ni pairs at 5.53 Å, none at 5.57 Å and none at 5.60 Å", "energy_meV_per_magnetic_atom": 1.8}, {"order": "spins opposed in half of the Ni–Ni pairs at 5.53 Å, none at 5.57 Å and none at 5.60 Å", "energy_meV_per_magnetic_atom": 54}]}, "ground_state": {"method": "r²SCAN+U", "program": "dft", "energy_above_hull_meV_per_atom": 9}, "notes_on_the_results": {"notes": ["By their coarse meshes of k-points, the list's energies can be several meV off.", "The crystal's relaxation began in space group P2_1/c with 20 atoms in the primitive cell, and ended within 0.03 Å of the higher symmetry of space group C2/m.", "The magnetic order is undecided, since the lowest states are too close to rank with confidence. The values are for one of them.", "This is the lowest state found from ten collinear starts. The list's distances and energies, per Ni, are from rougher runs with fewer k-points, on the structure relaxed from parallel spins. The list leaves out further states, from +66 up.", "The electrons with a U may settle in several states, and this is the lowest that a search found in this cell.", "It is a half-metal, with its gap in the minority spin.", "The crystal comes out as a metal with its U, which suits insulators: a U favours moments, and an order of charges or orbitals that would open a gap can be missed."]}}